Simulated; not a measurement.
{"formula": "SrZnIn3", "space_group": "Cmcm", "property": "orbital make-up of the electronic states", "method": {"name": "r²SCAN, with Löwdin's projections of the states", "program": "our DFT code", "known_error": "In our tests on 61 crystals, our DFT code and VASP agreed within 0.05 eV on a centre and 1 point on a share nine times in ten, but another choice of orbitals often changes a share by 10 to 60% of itself, and typically moves a centre by 0.1 eV, or by 0.3 for an early metal's d and 0.7 for a metal's p."}, "notes": ["Our DFT code projects the states on free atoms' orbitals, made orthogonal by Löwdin's method, and our own script averages over energy, so counts and shares are approximate.", "A shell's centre is the mean energy of the middle 80% of its filled states, over all its element's atoms, and its marks are the means around their 10% and 90% points. Its count includes its share of the bonds, so a formally empty shell has one too.", "In our tests against measurement (in arXiv:1505.05245 and arXiv:2007.11150), r²SCAN put the d states of Zn and Cd 1.6 to 3.2 eV too high.", "Energies are from the Fermi level, and states are counted down to −17 eV. A shell may have gaps between its marks, so its centre is a mean and needn't be a level. Weight in a distant band can pull a mark far out, and the centre too.", "Densities of states are of both spins, and are converged to about 5%, except beside narrow peaks and in dips. Those at the Fermi level are averaged over about 0.1 eV, so beside a steep edge they take in its tail.", "The rest of the states lies in shells that aren't named, such as most elements' outer s, or in no orbital, as between the atoms. Most metals' empty p shells aren't projected on, so their neighbours' counts and shares take in part of that weight.", "The empty d shell of Sr is projected on for the shares, and not for the counts.", "The d shell of Sr is wide enough to take in part of the neighbours' states, so its weight at the Fermi level can be too high.", "These states are calculated without spin–orbit coupling, which would split In 5p."], "structure": {"cell": {"a": 6.548, "b": 12.079, "c": 6.567}, "sites": [["Sr", "4c", 0, 0.2457, 0.25], ["Zn", "4c", 0, 0.6351, 0.25], ["In", "4c", 0, 0.8518, 0.25], ["In", "8e", 0.2617, 0, 0]], "relaxed_in": "r²SCAN", "starting_structure": "a calculated one from the Alexandria database"}, "values": {"filled_shells": {"Zn 3d": {"electrons_per_atom": 10.0, "centre_eV": -7.65, "lower_mark_eV": -7.8, "upper_mark_eV": -7.5}, "In 5s": {"electrons_per_atom": 1.2, "centre_eV": -5.67, "lower_mark_eV": -8.7, "upper_mark_eV": -1.9}, "In 5p": {"electrons_per_atom": 2.5, "centre_eV": -2.85, "lower_mark_eV": -7.1, "upper_mark_eV": -0.6}}, "states_at_the_fermi_level_per_eV_per_atom": 0.27, "mean_states_per_eV_per_atom_in_ranges_from_the_fermi_level": {"−1.5 to 0 eV": 0.4, "−0.3 to 0 eV": 0.29, "0 to 0.3 eV": 0.25, "0 to 1.5 eV": 0.34}, "shares_at_the_fermi_level_percent": {"In 5p": 57, "Sr 4d": 20, "In 5s": 12, "the rest": 10}, "states_at_the_fermi_level_per_eV_per_atom_of_its_element": {"Sr 4d": 0.27, "Zn 3d": 0.006, "In 5s": 0.054, "In 5p": 0.25}}, "ground_state": {"method": "r²SCAN", "program": "our DFT code", "energy_above_hull_meV_per_atom": 0, "magnetic_order": "none"}, "notes_on_the_results": {"notes": ["Within 1.5 eV of the Fermi level the density of states, per eV and atom and averaged over about 0.1 eV, is highest (0.66) at +1.35 eV. Within 1.5 eV of the Fermi level it is lowest (0.23) at +0.75 eV."]}, "run_times": {"this_property": ["Our DFT code, r²SCAN single point with density of states, 2 runs (10 atoms, 6×6×6 k-mesh, 1,440-point k-mesh for the density of states): 43 to 46 s each on 16 vCPUs.", "Of these, the runs added for the analysis of the shells (methods run: r²SCAN) used 11 vCPU-minutes.", "Of these, the runs added for the analysis of the Fermi level (methods run: r²SCAN) used 12 vCPU-minutes.", "A calculation may also rest on runs that weren't added for it."]}}